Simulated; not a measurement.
{"formula": "RhPt2Bi4", "space_group": "C2/m", "property": "orbital make-up of the electronic states", "method": {"name": "r²SCAN, with Löwdin's projections of the states", "program": "our DFT code", "known_error": "In our tests on 61 crystals, our DFT code and VASP agreed within 0.05 eV on a centre and 1 point on a share nine times in ten, but another choice of orbitals often changes a share by 10 to 60% of itself, and typically moves a centre by 0.1 eV, or by 0.3 for an early metal's d and 0.7 for a metal's p."}, "notes": ["Our DFT code projects the states on free atoms' orbitals, made orthogonal by Löwdin's method, and our own script averages over energy, so counts and shares are approximate.", "A shell's centre is the mean energy of the middle 80% of its filled states, over all its element's atoms, and its marks are the means around their 10% and 90% points. Its count includes its share of the bonds, so a formally empty shell has one too.", "Energies are from the Fermi level, and states are counted down to −12 eV, or −17 for Bi 6s and Bi 6p. A shell may have gaps between its marks, so its centre is a mean and needn't be a level. Weight in a distant band can pull a mark far out, and the centre too.", "Densities of states are of both spins, and are converged to about 5%, except beside narrow peaks and in dips. Those at the Fermi level are averaged over about 0.1 eV, so beside a steep edge they take in its tail.", "The rest of the states lies in shells that aren't named, such as most elements' outer s, or in no orbital, as between the atoms. Most metals' empty p shells aren't projected on, so their neighbours' counts and shares take in part of that weight.", "These states are calculated without spin–orbit coupling, which would split Bi 6p and Pt 5d."], "values": {"filled_shells": {"Rh 4d": {"electrons_per_atom": 8.5, "centre_eV": -2.43, "lower_mark_eV": -4.6, "upper_mark_eV": -0.9}, "Pt 5d": {"electrons_per_atom": 9.0, "centre_eV": -3.49, "lower_mark_eV": -4.9, "upper_mark_eV": -1.8}, "Bi 6s": {"electrons_per_atom": 1.8, "centre_eV": -11.21, "lower_mark_eV": -12.4, "upper_mark_eV": -5.8}, "Bi 6p": {"electrons_per_atom": 3.1, "centre_eV": -3.39, "lower_mark_eV": -5.9, "upper_mark_eV": -0.7}}, "states_at_the_fermi_level_per_eV_per_atom": 0.44, "mean_states_per_eV_per_atom_in_ranges_from_the_fermi_level": {"−1.5 to 0 eV": 0.56, "−0.3 to 0 eV": 0.44, "0 to 0.3 eV": 0.46, "0 to 1.5 eV": 0.44}, "shares_at_the_fermi_level_percent": {"Bi 6p": 52, "Rh 4d": 20, "Pt 5d": 17, "Bi 6s": 5, "the rest": 6}, "states_at_the_fermi_level_per_eV_per_atom_of_its_element": {"Rh 4d": 0.61, "Pt 5d": 0.26, "Bi 6s": 0.039, "Bi 6p": 0.4}}, "structure": {"cell": {"a": 13.268, "b": 4.18, "c": 7.127, "beta": 120.86}, "sites": [["Rh", "2a", 0, 0, 0], ["Pt", "4i", 0.2541, 0, 0.2676], ["Bi", "4i", 0.1175, 0, 0.459], ["Bi", "4i", 0.374, 0, 0.0368]], "relaxed_in": "r²SCAN", "starting_structure": "a calculated one from the Alexandria database"}, "ground_state": {"method": "r²SCAN", "program": "our DFT code", "energy_above_hull_meV_per_atom": 0, "magnetic_order": "none"}, "notes_on_the_results": {"notes": ["Within 1.5 eV of the Fermi level the density of states, per eV and atom and averaged over about 0.1 eV, is highest (0.80) at the lower end of that range. Within 1.5 eV of the Fermi level it is lowest (0.36) at the upper end of that range."]}, "run_times": {"this_property": ["Our DFT code, r²SCAN single point with density of states (7 atoms, 10×10×10 k-mesh, 18×18×18 k-mesh for the density of states): 87 s on 16 vCPUs (AMD EPYC)."]}}